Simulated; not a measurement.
{"formula": "YRh3Cu2", "space_group": "P6/mmm", "property": "relaxed structure and formation energy", "method": {"name": "r²SCAN", "program": "dft", "known_error": "On alloys and other crystals with few anions or none in our tests, it missed measured formation enthalpies by 0.05 eV per atom and volumes by 1.5% on average. Its competing phases and elements may have used any of our builds. Put on one zero, their energies agreed within 0.13 meV per atom in nine of ten, but about one magnetic run in fifty ended in another state."}, "notes": ["A learned potential took the relaxation's first steps, and DFT finished it. No distortion of lower symmetry was looked for, except any that an order of spins or orbitals brings, so the crystal may be unstable against one.", "The hull is built from a list of measured and predicted phases of these elements, in the same method. Most of those were relaxed by a learned potential and then loosely by DFT, which in a few left the potential's cell as it was.", "In our tests the cohesive energies of 22 transition metals missed by 0.4 eV per atom on average, and a compound carries its elements' errors in proportion.", "The states at the Fermi level are averaged over about 0.1 eV.", "The formation energy is relative to hcp Y (ferromagnetic in r²SCAN, unlike the real metal; the moments lower that metal by about 40 meV per Y atom), fcc Rh and fcc Cu.", "Our list of phases has no other structure of this formula, so none was compared."], "caution": "Some of these results are doubtful; see the notes after them.", "values": {"formation_energy_eV_per_atom": -0.318, "energy_above_hull_meV_per_atom": 81, "cohesive_energy_eV_per_atom": 5.02, "band_gap_eV": 0.0, "states_at_fermi_level_per_eV_per_atom": 0.86, "unenhanced_sommerfeld_coefficient_mJ_per_K2_per_mol_of_atoms": 2.04, "density_g_per_cm3": 9.18, "volume_Å3_per_atom": 15.83, "magnetic_order": "antiferromagnetic", "kind_of_order_is_decided_in_this_method": false, "net_moment_μB_per_formula_unit": 0.0, "dimensions_of_bonding": 3, "is_polar": false, "nearest_neighbours_Å": {"Rh–Cu": 2.52, "Y–Cu": 3.01}, "neighbours": {"Y": "6 Cu at 3.01 Å and 12 Rh at 3.30 Å", "Rh": "4 Cu at 2.52 Å, 4 Rh at 2.61 Å and 4 Y at 3.30 Å [icosahedron]", "Cu": "6 Rh at 2.52 Å, 3 Cu at 3.01 Å and 3 Y at 3.01 Å"}, "lowest_mixture_of_other_formulas": [{"formula": "YRh3", "space_group": "P6_3/mmc", "share_of_atoms": 0.667, "formation_energy_eV_per_atom": -0.598, "structure_is_from": "the Materials Project"}, {"formula": "Cu", "share_of_atoms": 0.333}], "energy_above_that_mixture_meV_per_atom": 81}, "structure": {"cell": {"a": 5.215, "c": 4.032}, "sites": [["Y", "1a", 0, 0, 0], ["Rh", "3g", 0.5, 0, 0.5], ["Cu", "2c", "1/3", "2/3", 0]], "relaxed_in": "r²SCAN", "before_relaxation": {"source": "a calculated one from the Alexandria database", "space_group": "P6/mmm", "cell": {"a": 5.265, "c": 4.092}, "sites": [["Y", "1a", 0, 0, 0], ["Rh", "3g", 0.5, 0, 0.5], ["Cu", "2c", "1/3", "2/3", 0]]}}, "notes_on_the_results": {"notes": ["The magnetic order is undecided, since the lowest states are too close to rank with confidence. DFT often gives a metal weak moments that the real one lacks, so this one's may not be real."]}, "run_times": {"relaxation_and_ground_state": ["The learned potential PET-MAD, first guess at the structure, which DFT may not use (6 atoms): 15 s on 4 vCPUs (AMD EPYC).", "r²SCAN single point, 10 runs: from 8 s (6 atoms, 441 k-points, light settings) to 27 s (12 atoms, 245 k-points, spin-polarised, light settings) on 4 vCPUs (Intel Xeon), summing to 2.8 min.", "r²SCAN single point, 3 runs (12 atoms, spin-polarised): from 9 s (240 k-points, light settings) to 28 s (600 k-points) on 16 vCPUs, summing to 59 s.", "r²SCAN relaxation, 2 runs (6 atoms, 441 k-points, 5 steps): 15 s and 28 s (spin-polarised) on 4 vCPUs (Intel Xeon).", "r²SCAN relaxation, 2 runs (spin-polarised): 16 s (6 atoms, 1,200 k-points, 4 steps) and 22 s (12 atoms, 245 k-points, 5 steps) on 16 vCPUs (Intel Xeon).", "r²SCAN single point (12 atoms, 216 k-points, spin-polarised, light settings): 2.9 min on 4 vCPUs (Intel Xeon).", "r²SCAN single point with band energies (12 atoms, 600 k-points, bands at 125 k-points, spin-polarised): 15 s on 16 vCPUs (AMD EPYC).", "Together these used 57 vCPU-minutes."]}}